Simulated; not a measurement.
{"formula": "MgTiCo2", "space_group": "P4/mmm", "property": "magnetic ordering temperature, exchange couplings and magnons", "method": {"name": "r²SCAN linear response, with a classical Monte Carlo", "program": "The DFT code and UppASD 6.0.2"}, "notes": ["The spins are turned slightly, with all the electrons free to relax, and the energy is mapped on E = −Σ J e·e over pairs of unit vectors, so a positive J favours parallel spins.", "The Curie–Weiss temperature is much rougher than an ordering temperature, and can have the wrong sign where couplings compete.", "A coupling's neighbours are the number of such pairs that an atom of its first site has, on average.", "The remaining notes are on the crystal's structure and ground state.", "r²SCAN puts the magnetic metals Cr, Fe and Co too low in energy beside many of their compounds, so one that has been made can seem unstable, most of all where that element is among its competing phases.", "r²SCAN can give a metal moments that are too large, or that the real one lacks, and can choose the wrong order."], "caution": "Some of these results are doubtful; see the notes after them.", "structure": {"cell": {"a": 3.002, "c": 6.014}, "sites": [["Mg", "1a", 0, 0, 0], ["Ti", "1b", 0, 0, 0.5], ["Co", "2h", 0.5, 0.5, 0.2739]], "relaxed_in": "r²SCAN", "starting_structure": "a calculated one from the Alexandria database"}, "values": {"neel_temperature_K": 539, "mean_field_temperature_K": 678, "curie_weiss_temperature_K": -105, "model_keeps_the_order": true, "magnon_bandwidth_meV": 421, "fastest_magnon_speed_km_per_s": 100, "slowest_magnon_speed_km_per_s": 74, "mean_spins_by_hirshfeld_partitioning_μB": {"Co": 1.07}, "chief_couplings": [{"pair": "Co–Co", "distance_Å": 2.72, "neighbours": 1, "spins": "opposed", "J_meV": 7.9}, {"pair": "Co–Co", "distance_Å": 3.0, "neighbours": 4, "spins": "parallel", "J_meV": 14.9}, {"pair": "Co–Co", "distance_Å": 3.29, "neighbours": 1, "spins": "opposed", "J_meV": -51.7}, {"pair": "Co–Co", "distance_Å": 4.05, "neighbours": 4, "spins": "opposed", "J_meV": -6.9}, {"pair": "Co–Co", "distance_Å": 4.25, "neighbours": 4, "spins": "parallel", "J_meV": -2.9}, {"pair": "Co–Co", "distance_Å": 6.01, "neighbours": 4, "spins": "parallel", "J_meV": 5.4}, {"pair": "Co–Co", "distance_Å": 6.01, "neighbours": 2, "spins": "parallel", "J_meV": -0.2}]}, "ground_state": {"method": "r²SCAN", "program": "dft", "energy_above_hull_meV_per_atom": 35, "magnetic_order": "antiferromagnetic"}, "notes_on_the_results": {"notes": ["In this calculation it is a metal. The spins of Co are given the atoms' own moments, by Hirshfeld's partitioning, since the DFT code's figure for the moment that turns with each is much smaller, or of the other sign. The magnons depend on that choice, and are rough.", "All of one atom's couplings add up to: Co +175 meV. In such a sum each counts as positive where it favours this order. The model fades them out between 12 and 24 Å, and each sum is of the faded ones, though the chief couplings are given whole. In the model, parallel spins lie 101 meV per spin above this order, with the structure held.", "In the model this order is stable against every small turn, so no spiral, canting or other order lies lower.", "Moments this small change their size as they turn, which the model leaves out, so the temperatures may be wrong by a factor of two or more.", "The magnons are from linear spin-wave theory without anisotropy. The higher magnons would be broadened by the electrons' spin flips. The model holds these small moments at a fixed size, so its magnons may be far off.", "The response is on a k-mesh of 1,600 points, with a smearing of 0.1 eV.", "A metal's distant couplings converge slowly. In our test on 142 metals of up to 16 atoms, by the force theorem, a k-mesh 1.5 times as fine, with the couplings faded out by 36 Å, changed the mean-field temperature by a median 1%. It changed those stiffnesses and magnon speeds that we would give as values by a median 3%, and one in ten by over 14%, and it reversed the order's stability against small turns in 9 of the metals.", "The remaining notes are on the crystal's structure and ground state.", "Learned potentials relaxed some other structures of this formula and put them higher, and DFT didn't calculate them, so one may still be lower."]}, "run_times": {"this_property": ["r²SCAN single point (4 atoms, 294 k-points, spin-polarised, light settings): 8 s on 4 vCPUs (AMD EPYC).", "r²SCAN single point with exchange couplings (4 atoms, 1,600 k-points, spin-polarised): 7.7 min on 4 vCPUs (Intel Xeon).", "UppASD, classical Heisenberg Monte Carlo temperature scan with the model's ground state and spin waves (2 spins and 2,106 couplings per cell, supercells of some thousands of spins): 6.7 min on 4 vCPUs (AMD EPYC).", "Together these used 58 vCPU-minutes."]}}